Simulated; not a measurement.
{"formula": "NiZn8Ga2", "space_group": "C2/m", "property": "optical response and colour of a metal", "method": {"name": "r²SCAN", "program": "dft", "known_error": "In our tests on 21 metals, its reflectance near 633 nm missed the measured one by 4 percentage points in the median, but by 19 to 28 in copper, TiN and AuAl₂, and in an earlier test by 38 in VN."}, "notes": ["The spectrum is that of independent particles, without local fields or spin–orbit coupling. The free electrons' damping isn't calculated, but taken as 0.1 eV. The transitions between bands are smeared by 0.1 eV, and their lifetimes, which would smooth peaks and dips, are left out.", "A reflectance is a flat surface's at normal incidence, and the colour is that of its mirror reflection in daylight. They and ε are means over polarisations. The film is free-standing and has that mean ε, and the sunlight is AM1.5G. The sphere is far smaller than the wavelength, and a value for a range is a mean over photon energy. The dip is the lowest clear local minimum from 390 to 750 nm, and its place is only rough.", "The lowest plasmon is taken as the first energy at which ε₁ rises through zero with an ε₂ under 2, or under 5 if that zero is sharp. The strongest peak of energy loss can lie far higher. Over 8 eV ε₁ often grazes zero, so the plasmon can be many eV wide, and another zero could have counted. Its energy hasn't been tested against measurement."], "caution": "The crystal's structure or ground state is in some doubt; see the notes after the results.", "structure": {"cell": {"a": 16.997, "b": 4.2, "c": 4.794, "beta": 104.89}, "sites": [["Ni", "2a", 0, 0, 0], ["Zn", "4i", 0.0772, 0, 0.6183], ["Zn", "4i", 0.1457, 0, 0.1724], ["Zn", "4i", 0.2493, 0, 0.8438], ["Zn", "4i", 0.4794, 0, 0.7369], ["Ga", "4i", 0.3251, 0, 0.4362]], "relaxed_in": "r²SCAN", "starting_structure": "a calculated one from the Alexandria database"}, "values": {"unscreened_plasma_energy_of_free_electrons_eV": 5.94, "least_unscreened_plasma_energy_over_polarisations_eV": 4.68, "polarisation_of_plasmon_and_onset": "in the direction in which the crystal conducts best", "lowest_plasmon_eV": 12.94, "interband_onset_eV": null, "reflectance_percent": {"450 nm": 74, "550 nm": 70, "633 nm": 70, "650 nm": 70}, "permittivity_at_633_nm": {"ε1": -15, "ε2": 33}, "dip_in_reflectance": {"wavelength_nm": 580, "reflectance_percent": 70}, "interband_ε2": {"0.5 eV": 112, "0.75 eV": 87, "1 eV": 69, "1.25 eV": 52, "1.5 eV": 40, "2 eV": 32, "3 eV": 16, "5 eV": 3.3}, "plasmonic_quality_−ε1/ε2_at_633_nm": 0.45, "colour_CIELAB": {"L*": 87, "a*": 0, "b*": -2, "C*": 2}, "sunlight_absorbed_by_an_opaque_piece_percent": 25, "daylight_through_a_10_nm_film_percent": 11, "width_of_hyperbolic_range_eV": 0.0, "absorption_of_a_small_sphere_in_water_um2_per_um3": {"400 to 700 nm": 8.0, "700 to 1350 nm": 2.6}, "mean_interband_ε2_from_800_to_2500_nm": 68}, "ground_state": {"method": "r²SCAN", "program": "dft", "energy_above_hull_meV_per_atom": 92, "magnetic_order": "none"}, "notes_on_the_results": {"notes": ["The free electrons' plasma energy is 5.94 eV (7.3 along b, 5.5 at 51° from c and 4.7 at 36° from a). The plasmon is given for light polarised in the direction in which the crystal conducts best. With the transitions between bands, the lowest plasmon lies at 12.94 eV, where that polarisation's ε₁ rises through zero and ε₂, with the free electrons' part, is 0.73.", "For light polarised in the direction in which the crystal conducts best, the ε₂ of the transitions between bands is already over 1 at 0.3 eV, the lowest energy that is looked at, so no onset is given. A clear window, in which it stays under 1 just above the plasmon, is looked for only where the plasmon lies under 5 eV.", "At 633 nm, depending on the polarisation, the reflectance runs from 65 to 74%, a contrast of 9 points.", "The absorption of a small sphere of it in water has no strong, clear peak between 0.5 and 5 eV, but rises to 69 μm² per μm³ by 5 eV. The sphere's plasmon needs ε₁ near −3.5 and a small ε₂.", "The remaining notes are on the crystal's structure and ground state.", "Started from a learned potential's guess instead, DFT relaxes the crystal into another form, with space group C2/m and 14.76 Å³ per atom, which is 16 meV per atom lower, and which the energy above the hull doesn't count."]}, "run_times": {"this_property": ["r²SCAN single point with independent-particle optics (11 atoms, 405 k-points, 127 bands, k·p interpolation between the k-points): 2.1 min on 16 vCPUs (Intel Xeon)."]}}